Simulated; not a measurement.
{"formula": "La2Hf2O5Te2", "space_group": "I4/mmm", "property": "effective masses", "method": {"name": "r²SCAN+rVV10 without spin–orbit coupling or phonons, as the bare bands' conductivity masses, averaged over each edge's carriers at 300 K", "program": "The DFT code and BoltzTraP2 26.3.1", "known_error": "In our tests against HSE06 with spin–orbit coupling, r²SCAN's mean masses were 8% off for the electrons of 12 semiconductors and 13% off for the holes of nine, which were mostly too light."}, "notes": ["A carrier's mass is the harmonic mean over directions.", "The distance to the next band is the least at one k-point, among the states within 0.1 eV of the edge.", "Spin–orbit coupling on its heavy atoms can change the masses markedly.", "Values are capped at 50 mₑ. A heavier mass is only rough, and the interpolation's noise can make it far too light.", "Coordinates of k are in the reciprocal axes of the conventional cell.", "The remaining notes are on the crystal's structure and ground state.", "The gap in r²SCAN+rVV10 is typically 20 to 30% too narrow, by our tests.", "With spin–orbit coupling a gap in r²SCAN+rVV10 is usually too narrow, so it needn't be nearer the real one than the gap without."], "structure": {"cell": {"a": 4.088, "c": 26.786}, "sites": [["La", "4e", 0, 0, 0.3509], ["Hf", "4e", 0, 0, 0.0719], ["O", "2a", 0, 0, 0], ["O", "8g", 0, 0.5, 0.0897], ["Te", "4e", 0, 0, 0.1998]], "relaxed_in": "r²SCAN+rVV10", "starting_structure": "a calculated one from the Alexandria database"}, "values": {"electron_mass_mₑ": 0.55, "electron_masses_by_direction_mₑ": {"in the ab plane": 0.36, "along c": "over 50"}, "electron_density_of_states_mass_mₑ": 0.98, "effective_density_of_conduction_states_at_300_K_per_cm3": 2.4e+19, "conduction_bottom_at": "zone-boundary point k = (0, 0, 1)", "distance_to_the_next_conduction_band_eV": 0.04, "hole_mass_mₑ": 0.57, "hole_masses_by_direction_mₑ": {"in the ab plane": 0.38, "along c": "over 50"}, "hole_density_of_states_mass_mₑ": 1.9, "effective_density_of_valence_states_at_300_K_per_cm3": 6.5e+19, "valence_top_at": "zone-boundary point k = (0, 0, 1)", "distance_to_the_next_valence_band_eV": 0.0}, "ground_state": {"method": "r²SCAN+rVV10", "program": "dft", "energy_above_hull_meV_per_atom": 104, "magnetic_order": "none"}, "notes_on_the_results": {"notes": ["Electrons, whose edge lies at the zone-boundary point k = (0, 0, 1): 0.36 mₑ in the ab plane and 77 along c, with a harmonic mean of 0.55. Their density-of-states mass, with all bands and valleys, is 0.98 mₑ. At the edge's own wavevector, the next band lies 0.09 eV higher. Among the states within 0.1 eV of the edge, that vertical distance falls to about 0.04 eV.", "Holes, whose edge lies at the zone-boundary point k = (0, 0, 1): 0.38 mₑ in the ab plane and over 4300 along c, with a harmonic mean of 0.57. Their density-of-states mass, with all bands and valleys, is 1.89 mₑ. Two bands meet at the edge, to within 5 meV."]}, "run_times": {"this_property": ["r²SCAN+rVV10 single point with band energies, 3 runs (11 atoms, 49 k-points): from 7 s (bands at 1 k-point) to 15 s (bands at 45 k-points) on 4 vCPUs (AMD EPYC), summing to 36 s.", "r²SCAN+rVV10 single point with band energies, 4 runs (11 atoms, 49 k-points): from 7 s (bands at 78 k-points) to 23 s (bands at 320 k-points) on 16 vCPUs (AMD EPYC), summing to 70 s.", "BoltzTraP2, band interpolation and Boltzmann transport (11 atoms, 6 bands, 374 irreducible k-points): 12 s on 4 vCPUs (AMD EPYC).", "Together these used 22 vCPU-minutes."]}}